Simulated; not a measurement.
{"formula": "Ca5MgPd6", "space_group": "Immm", "property": "orbital make-up of the electronic states", "method": {"name": "r²SCAN, with Löwdin's projections of the states", "program": "our DFT code", "known_error": "In our tests on 61 crystals, our DFT code and VASP agreed within 0.05 eV on a centre and 1 point on a share nine times in ten, but another choice of orbitals often changes a share by 10 to 60% of itself, and typically moves a centre by 0.1 eV, or by 0.3 for an early metal's d and 0.7 for a metal's p."}, "notes": ["Our DFT code projects the states on free atoms' orbitals, made orthogonal by Löwdin's method, and our own script averages over energy, so counts and shares are approximate.", "A shell's centre is the mean energy of the middle 80% of its filled states, over all its element's atoms, and its marks are the means around their 10% and 90% points. Its count includes its share of the bonds, so a formally empty shell has one too.", "Energies are from the Fermi level, and states are counted down to −12 eV. A shell may have gaps between its marks, so its centre is a mean and needn't be a level. Weight in a distant band can pull a mark far out, and the centre too.", "Densities of states are of both spins, and are converged to about 5%, except beside narrow peaks and in dips. Those at the Fermi level are averaged over about 0.1 eV, so beside a steep edge they take in its tail.", "The empty d shell of Ca is projected on for the shares, and not for the counts.", "The d shell of Ca is wide enough to take in part of the neighbours' states, so its weight at the Fermi level can be too high."], "caution": "Some of these results are doubtful; see the notes after them.", "values": {"filled_shells": {"Pd 4d": {"electrons_per_atom": 9.7, "centre_eV": -2.76, "lower_mark_eV": -3.5, "upper_mark_eV": -2.0}}, "states_at_the_fermi_level_per_eV_per_atom": 0.36, "mean_states_per_eV_per_atom_in_ranges_from_the_fermi_level": {"−1.5 to 0 eV": 0.34, "−0.3 to 0 eV": 0.39, "0 to 0.3 eV": 0.33, "0 to 1.5 eV": 0.43}, "shares_at_the_fermi_level_percent": {"Ca 3d": 35, "Pd 4d": 20, "the rest": 46}, "states_at_the_fermi_level_per_eV_per_atom_of_its_element": {"Ca 3d": 0.3, "Pd 4d": 0.14}}, "structure": {"cell": {"a": 4.87, "b": 6.92, "c": 14.624}, "sites": [["Ca", "2a", 0, 0, 0], ["Ca", "4i", 0, 0, 0.3316], ["Ca", "4j", 0.5, 0, 0.1653], ["Mg", "2d", 0.5, 0, 0.5], ["Pd", "4h", 0, 0.2264, 0.5], ["Pd", "8l", 0, 0.2651, 0.1572]], "relaxed_in": "r²SCAN", "starting_structure": "a calculated one from the Alexandria database"}, "ground_state": {"method": "r²SCAN", "program": "our DFT code", "energy_above_hull_meV_per_atom": 36, "magnetic_order": "none"}, "notes_on_the_results": {"notes": ["Within 1.5 eV of the Fermi level the density of states, per eV and atom and averaged over about 0.1 eV, is highest (0.56) at +1.10 eV. Within 1.5 eV of the Fermi level it is lowest (0.27) at −1.15 eV.", "The rest of the states lies in shells that aren't named, such as most elements' outer s, or in no orbital, as between the atoms. At the Fermi level it is so large that the named shells are a poor description. Most metals' empty p shells aren't projected on, so their neighbours' counts and shares take in part of that weight."]}, "run_times": {"this_property": ["Our DFT code, r²SCAN single point with density of states, 2 runs (12 atoms, 8×8×8 k-mesh, 14×14×14 k-mesh for the density of states): 51 to 61 s each on 16 vCPUs (AMD EPYC).", "Of these, the runs added for the analysis of the shells (methods run: r²SCAN) used 16 vCPU-minutes.", "Of these, the runs added for the analysis of the Fermi level (methods run: r²SCAN) used 14 vCPU-minutes.", "A calculation may also rest on runs that weren't added for it."]}}